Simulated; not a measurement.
{"title": "Diffusion of Ti through Mo, by vacancies", "series": ["Guests in Mo, on the host's site", "Ti in elemental metals, on the host's site"], "method": "Plane-wave PAW DFT in our DFT code, in a neutral periodic cell of the ideal crystal, of fixed size, at 0 K, with no zero-point energy or spin–orbit coupling. The learned potential PET-OMat-S 1.0 proposed starting structures, and gives none of the values. r²SCAN relaxed them with quicker settings: a 2×2×2 k-mesh, a smearing of 0.2 eV, coarser grids, larger cores for a host's late metals, and plane waves that fade out around 390 eV. r²SCAN's energies are single points at those structures, on a 5×5×5 mesh (interpolated from a coarser one) with that cutoff at 450 eV and a search for lower electronic and magnetic states, and are extrapolated from a smearing of 0.1 eV to none. PBEsol, RPBE and optB86b-vdW gave single points on the coarse mesh, with spin only where r²SCAN has moments and with those structures stretched to each one's own lattice, and take r²SCAN's correction for the mesh.", "search": "The potential found 4 forms and tried 17 paths between them. r²SCAN then made 5 relaxations, screened the saddles that could matter by single points, and made 3 climbing-image elastic bands, from bent starts. No saddle's vibrations were calculated. The search allows one vacancy, within 5.0 Å of the guest, and at most one host atom on a wrong site, so it leaves out clusters of vacancies. This is diffusion through the perfect lattice, while in a real film grain boundaries are often much faster.", "definitions": "The migration barrier is the highest saddle of the lowest path found on which the guest can travel without end, over the defect's lowest form. The pair has to travel as a whole, so the vacancy must also get round the guest, or leave it and come back. A binding energy is positive where the two attract. The activation energies are the highest saddle over the lone guest on its site, with and without the cost of making the vacancy, and hold at low temperature while few guests are paired. But where a vacancy costs less than the binding energy, most guests on these sites are paired in equilibrium, so the one with equilibrium vacancies counts from the pair, and equals the migration barrier. Clusters aren't allowed for. A guest that prefers another sort of site has to pay that difference too. A removed host atom joins the host. A relaxation volume is by how much the defect would swell a free crystal, and directions are on the conventional cell's three axes.", "known_errors": "Against measurements, the main method's activation energies were 7% off on average (0.23 eV, and at worst 32% too low, for Pt in Pt) for self-diffusion in 9 metals, and 6% off on average (0.22 eV, and at worst 17% too high, for Al in Zr) for 14 solutes in Ni, W, Ti and Zr. Differences between guests in one host were off by 0.28 eV, which is 74% of their mean size, and 10 of the 11 over 0.3 eV had the right sign. That misses our mark for the differences. The barrier wasn't checked apart from the other terms. In tests, a final mesh 1.6 times as dense moved 9 barriers by 0.01 eV on average (0.4% of their size, and 0.03 eV at most), and 21 vacancies' formation energies by 0.03 eV on average (1.4% of their size, and 0.13 eV at most). Cells of twice the size moved 14 barriers by 0.09 eV on average (3.0% of their size, and 0.39 eV at most), and 12 vacancies' formation energies by 0.07 eV on average (2.3% of their size, and 0.29 eV at most). VASP in our DFT code's place moved 7 barriers by 0.01 eV on average (0.3% of their size, and 0.02 eV at most), and 4 vacancies' formation energies by 0.01 eV on average (0.3% of their size, and 0.02 eV at most). The search can miss a lower path or form. Of 53 routes that a test searched again, twice as hard and with other potentials, 4 ended with a saddle or a resting form over 0.1 eV lower, and 2 with one that much higher, by up to 23% of the barrier. Binding energies are less sure in proportion. The denser mesh moved 7 of them by 0.03 eV on average (9% of their size, and 0.06 eV at most), and the larger cells moved 10 by 0.04 eV (10%, and 0.14 eV at most).", "host": {"name": "Mo", "structure": "body-centred cubic", "space_group": "Im-3m (229)", "r²SCAN lattice constants, Å": [3.151, 3.151, 3.151], "r²SCAN bulk modulus, GPa": 273, "supercell": "108 sites, at least 13.37 Å from their images"}, "values": {"migration barrier, eV": {"r²SCAN": 1.43, "PBEsol": 1.33, "RPBE": 1.27, "optB86b-vdW": 1.28}, "vacancy's formation energy, eV": {"r²SCAN": 3.11, "PBEsol": 2.98, "RPBE": 2.79, "optB86b-vdW": 2.9}, "activation energy with equilibrium vacancies, eV": {"r²SCAN": 4.6, "PBEsol": 4.38, "RPBE": 4.11, "optB86b-vdW": 4.23}, "binding energy of the lowest pair, eV": {"r²SCAN": -0.06, "PBEsol": -0.06, "RPBE": -0.06, "optB86b-vdW": -0.05}, "activation energy at a fixed concentration of vacancies, eV": {"r²SCAN": 1.49, "PBEsol": 1.4, "RPBE": 1.32, "optB86b-vdW": 1.34}, "r²SCAN binding energy of a pair 4.46 Å apart, eV": -0.06, "the path's highest hop that moves the guest": {"in which": "the guest moves 2.56 Å", "its top over the lowest pair, eV": {"r²SCAN": 1.23, "PBEsol": 1.17, "RPBE": 1.08, "optB86b-vdW": 1.15}}, "directions": "That barrier is for travel in all three dimensions.", "agreement": "r²SCAN, PBEsol, RPBE and optB86b-vdW put the migration barrier from 1.27 to 1.43 eV, a spread of 11% of r²SCAN's value."}, "rates": {"about": "Each is log₁₀ of a rate in s⁻¹, as ν exp(−E/kT) with that functional's energy. ν is 3.2 THz, the frequency in a sine-shaped well of the limiting hop's r²SCAN height, length and mass. That leaves out the entropy and the number of equivalent hops, which can add two or more decades, and an error of 0.1 eV is 0.75 decades at 400 °C.", "one pair's passages over the highest saddle": {"100 °C": {"r²SCAN": -6.8, "PBEsol": -5.5, "RPBE": -4.6, "optB86b-vdW": -4.8}, "400 °C": {"r²SCAN": 1.8, "PBEsol": 2.5, "RPBE": 3.0, "optB86b-vdW": 2.9}, "800 °C": {"r²SCAN": 5.8, "PBEsol": 6.2, "RPBE": 6.5, "optB86b-vdW": 6.5}}, "one guest atom's, with equilibrium vacancies": {"100 °C": {"r²SCAN": -49.7, "PBEsol": -46.6, "RPBE": -43.1, "optB86b-vdW": -44.7}, "400 °C": {"r²SCAN": -22.0, "PBEsol": -20.3, "RPBE": -18.3, "optB86b-vdW": -19.2}, "800 °C": {"r²SCAN": -9.1, "PBEsol": -8.1, "RPBE": -6.8, "optB86b-vdW": -7.4}}}, "the lowest form, in r²SCAN": {"form": "The guest is on a site of Mo, 0.01 Å from its centre. Empty site: Mo (4.4 Å from the guest).", "guest's nearest atoms' distances, Å": {"Mo": [2.74, 2.74, 2.74, 2.74, 2.74, 2.74, 2.75, 2.75, 3.13, 3.13, 3.13, 3.14, 3.14, 3.15]}, "guest's Bader charge, e": 1.21, "guest's Bader volume, Å³": 9.9, "guest's moment, μB": 0.0, "relaxation volume, Å³": -6.2, "atoms around the guest (x y z from it, Å)": "Mo -1.57 -1.59 -1.59; Mo -1.58 -1.58 1.59; Mo 1.57 -1.59 -1.59; Mo -1.58 1.59 -1.58; Mo 1.58 -1.58 1.59; Mo 1.58 1.59 -1.58; Mo -1.58 1.59 1.59; Mo 1.58 1.59 1.59; Mo -3.13 0.00 -0.01; Mo 3.13 0.00 -0.01; Mo 0.00 -3.13 -0.03; Mo 0.00 -0.03 -3.14; Mo 0.00 0.01 3.14; Mo 0.00 3.15 0.01"}, "the highest saddle, in r²SCAN": {"on a hop in which": "an atom of Mo moves 2.67 Å", "that atom's nearest atoms' distances, Å": {"Mo": [2.65, 2.65, 2.66, 2.68, 2.69, 2.69, 3.24, 3.25], "Ti": [3.22]}, "guest's nearest atoms' distances, Å": {"Mo": [2.71, 2.73, 2.73, 2.75, 2.75, 2.76, 2.79, 3.12, 3.14, 3.14, 3.15, 3.16, 3.17, 3.22]}, "guest's Bader charge, e": 1.21, "guest's Bader volume, Å³": 10.3, "guest's moment, μB": 0.0, "relaxation volume, Å³": -5.7, "atoms around the guest (x y z from it, Å)": "Mo -1.61 -1.54 -1.54; Mo 1.57 -1.56 1.59; Mo 1.58 1.59 -1.56; Mo -1.60 1.62 -1.54; Mo -1.60 -1.54 1.62; Mo 1.56 1.61 1.61; Mo -1.59 1.62 1.62; Mo 3.12 0.02 0.02; Mo -0.04 0.09 -3.14; Mo -0.04 -3.14 0.10; Mo -3.15 0.03 0.03; Mo -0.01 0.04 3.16; Mo -0.01 3.17 0.04; Mo 0.92 -2.18 -2.19"}, "path": {"about": "Energies here are r²SCAN's with the quicker settings, over form A, which is the lowest with the final ones. These hops can be repeated without end, and each round advances the guest by 0.91 Å along [1 1 -1] on average.", "forms": {"A": {"energy, eV": 0.0, "form": "The guest is on a site of Mo, 0.01 Å from its centre. Empty site: Mo (4.4 Å from the guest)."}, "B": {"energy, eV": 0.1, "form": "The guest is on a site of Mo, 0.09 Å from its centre. Empty site: Mo (2.6 Å from the guest)."}}, "hops": [{"from": "A", "to": "B", "in which": "an atom of Mo moves 2.67 Å", "top, eV": 1.44}, {"from": "B", "to": "B", "in which": "the guest moves 2.56 Å", "top, eV": 1.2}, {"from": "B", "to": "A", "in which": "an atom of Mo moves 2.67 Å", "top, eV": 1.44}]}, "run_times": ["r²SCAN relaxation of the perfect supercell, in our DFT code (108 atoms): 127 s on 16 vCPUs (AMD EPYC).", "r²SCAN single points at the full cutoff, on the fine mesh with a search for lower electronic states, and on the coarse mesh, in our DFT code, 5 runs (107 to 108 atoms): 882 to 1,404 s each on 16 vCPUs (AMD EPYC).", "single points in PBEsol, RPBE, optB86b-vdW, in our DFT code, 4 runs (107 to 108 atoms): 163 to 1,237 s each on 8 vCPUs (AMD EPYC).", "relaxations of a reference crystal or molecule in each functional, in our DFT code, 4 runs (1 to 2 atoms): 5 to 13 s each on 8 vCPUs (AMD EPYC).", "a search for forms and paths with the learned potential PET-OMat-S 1.0, which only proposes structures (107 atoms): 162 s on 8 vCPUs (Intel Xeon).", "a stretch of the search for the lowest path, which is many r²SCAN relaxations and elastic bands, in our DFT code (107 atoms): 2,067 s on 16 vCPUs (AMD EPYC).", "r²SCAN single points at the full cutoff, on the fine mesh with a search for lower electronic states, and on the coarse mesh, in our DFT code, 2 runs (107 atoms): 688 to 952 s each on 32 vCPUs (AMD EPYC).", "a search for single sites' forms with the learned potential PET-OMat-S 1.0, which only proposes structures, 2 runs (107 to 108 atoms): 50 to 127 s each on 4 vCPUs (AMD EPYC).", "r²SCAN relaxations of one site, in our DFT code, 2 runs (107 to 108 atoms): 197 to 286 s each on 8 vCPUs (AMD EPYC)."]}